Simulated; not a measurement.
{"formula": "Li2FeSiO4", "space_group": "Pmn2_1", "property": "surface energy and band edges", "of": {"face": "(1 1 0)", "termination": "Fe, with O at 0.21 Å beneath it as cut"}, "method": {"name": "r²SCAN+U (U = 2.5 eV on Fe) on a slab, with HSE06 for the band edges that are marked so", "program": "dft", "known_error": "Magnets with a gap are untested, and on ten faces of other crystals ionisation energies were on average 0.8 eV too low in r²SCAN and 0.4 eV off in HSE06, and up to 1.7 and 1.1 too low. No slab in those tests had a U."}, "notes": ["The slab was started in the crystal's magnetic order, and no other was tried at the face.", "The band edges are the crystal's own, and leave out the face's states in the gap.", "The moments are sizes, for each element's outermost atoms, however deep those lie. Each is within a sphere whose radius is about 0.4 of its atom's shortest bond, so a change in that bond at the face changes the value by that alone.", "The cut breaks 9.9 Li–O (1.96 Å) and 4.9 Fe–O (1.99 Å) bonds per nm², for the two new faces together.", "The slab is bare and stoichiometric. A learned potential (PET-OMat) chose its cut and starting positions, from which r²SCAN+U relaxed it, with its middle held. A reconstruction may have been missed.", "The remaining notes are on the crystal's structure and ground state.", "In our tests on oxides, the gap in r²SCAN with a U missed measured ones by 0.5 eV on average, and was about as often too wide as too narrow.", "r²SCAN+U can choose the wrong magnetic order, or give one to a crystal that really has none."], "caution": "Some of these results are doubtful; see the notes after them.", "structure": {"cell": {"a": 6.282, "b": 5.305, "c": 4.926}, "sites": [["Li", "4b", 0.25, 0.1689, 0], ["Fe", "2a", 0, 0.3211, 0.493], ["Si", "2a", 0, 0.6695, 0.0091], ["O", "2a", 0, 0.3737, 0.9115], ["O", "2a", 0, 0.6795, 0.3406], ["O", "4b", 0.2136, 0.8144, 0.898]], "relaxed_in": "r²SCAN+U (U = 2.5 eV on Fe)", "starting_structure": "a measured one from the Crystallography Open Database", "slab": {"atoms": 160, "thickness_A": 20.3, "surface_cell": {"a": 9.58, "b": 9.58, "gamma": 61.9}}}, "values": {"surface_energy_J_per_m2": 0.75, "ionisation_energy_eV": 4.48, "electron_affinity_eV": 1.4, "ionisation_energy_hse06_eV": 4.7, "electron_affinity_hse06_eV": 0.98, "gap_at_face_eV": 2.98, "empty_surface_states_below_conduction_bottom_eV": 0.1, "tensile_surface_stress_averaged_over_directions_N_per_m": -0.4, "outer_atoms_move_out_from_slab_middle_A": {"Fe": -0.33}, "moment_within_spheres_of_topmost_atoms_μB": {"Fe": 3.29}, "their_moment_within_spheres_in_the_crystal_μB": {"Fe": 3.34}}, "ground_state": {"method": "r²SCAN+U", "program": "dft", "energy_above_hull_meV_per_atom": 0, "magnetic_order": "antiferromagnetic"}, "notes_on_the_results": {"notes": ["Those differ slightly, which adds to the error of any difference between the runs, and can by itself fail a check.", "In HSE06 the crystal and the slab may have their open shells in different states, so its band edges are less sure.", "In the slab's middle, the orbitals that have a U started from the crystal's own filling. Near its faces they went on from a thinner slab's, which had started from that too. The free atoms were slightly shaken. Some or all of the outer Fe ions ended in another filling than the crystal's. The outer ions' other fillings weren't searched, and one may lie lower.", "The remaining notes are on the crystal's structure and ground state.", "The lowest calculated mixture of competing phases rests on the fitted energy of Fe, with which that metal's compounds are usually off by 0.1 eV for each of its atoms, and seldom by over 0.3. Alloys and other metal-rich compounds of Fe are left out in r²SCAN+U, and one of them might lower the mixture."]}, "run_times": {"this_property": ["The learned potential PET-OMat, first guess at the structure, which DFT may not use (32 atoms): 11 s on 4 vCPUs (AMD EPYC).", "The learned potential PET-OMat, screening and relaxations of candidate slabs, 5 runs: from 8 s (at most 96 atoms) to 8.6 min (at most 200 atoms, 6 faces) on 16 vCPUs, summing to 20 min.", "r²SCAN+U relaxation in a fixed cell, 7 runs (spin-polarised): from 40 s (32 atoms, 54 k-points, 5 steps) to 17 min (256 atoms, 4 k-points, cell with vacuum, 6 steps) on 16 vCPUs (AMD EPYC), summing to 28 min.", "r²SCAN+U single point, 12 runs (spin-polarised): from 12 s (32 atoms, 45 k-points) to 7.6 min (256 atoms, 6 k-points, cell with vacuum) on 16 vCPUs (AMD EPYC), summing to 24 min.", "r²SCAN+U single point with band energies, 4 runs (spin-polarised): from 14 s (32 atoms, 36 k-points, bands at 1 k-point) to 19 min (256 atoms, 6 k-points, bands at 14 k-points, cell with vacuum) on 16 vCPUs (AMD EPYC), summing to 29 min.", "r²SCAN+U single point with band energies (32 atoms, 16 k-points, bands at 1 k-point, spin-polarised): 21 s on 4 vCPUs (AMD EPYC).", "HSE06 single point (32 atoms, 16 k-points, spin-polarised): 32 s on 16 vCPUs (AMD EPYC).", "HSE06 single point (64 atoms, 4 k-points, spin-polarised, cell with vacuum): 39 min on 16 vCPUs (AMD EPYC).", "HSE06 single point, 2 runs (spin-polarised, cell with vacuum): 1.9 h (96 atoms, 4 k-points) and 4.1 h (160 atoms, 2 k-points) on 32 vCPUs.", "r²SCAN+U relaxation in a fixed cell (96 atoms, 4 k-points, spin-polarised, cell with vacuum, 6 steps): 27 min on 16 vCPUs (AMD EPYC).", "r²SCAN+U relaxation in a fixed cell (160 atoms, 4 k-points, spin-polarised, cell with vacuum, 5 steps): 42 min on 32 vCPUs (AMD EPYC).", "Together these used 262 vCPU-hours.", "These runs were for 3 cuts of its faces together."]}}